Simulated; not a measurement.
{"formula": "Sc3Zr5", "space_group": "Cmmm", "property": "plasma frequency and Fermi velocity", "method": {"name": "r²SCAN", "program": "The DFT code and BoltzTraP2 26.3.1", "known_error": "In our tests on 28 metals, its plasma frequencies missed the measured ones by 13% in the median and were mostly too high, most of all in the magnets Fe and FeSn, at 1.7 and 2.6 times the measured."}, "notes": ["BoltzTraP2 interpolated the bands from 1171 irreducible k-points. The sums over the Fermi surface are at 300 K, without spin–orbit coupling. The plasma frequency is Drude's, unscreened. All electrons are taken to have one mean free path λ, which isn't calculated. Correlations that make electrons heavier are left out."], "values": {"plasma_frequency_eV": 3.32, "rms_fermi_velocity_1e5_m_per_s": 2.58, "resistivity_times_mean_free_path_1e-16_ohm_m2": 12.9, "lowest_plasma_frequency_eV": 3.13, "highest_plasma_frequency_eV": 3.53, "resistivity_times_mean_free_path_along_best_axis_1e-16_ohm_m2": 11.4, "resistivity_times_mean_free_path_along_worst_axis_1e-16_ohm_m2": 15.1}, "structure": {"cell": {"a": 9.043, "b": 9.225, "c": 4.53}, "sites": [["Sc", "2a", 0, 0, 0], ["Sc", "4h", 0.2507, 0, 0.5], ["Zr", "2b", 0.5, 0, 0], ["Zr", "4e", 0.25, 0.25, 0], ["Zr", "4j", 0, 0.2584, 0.5]], "relaxed_in": "r²SCAN", "starting_structure": "a calculated one from the Alexandria database"}, "ground_state": {"method": "r²SCAN", "program": "dft", "energy_above_hull_meV_per_atom": 75, "magnetic_order": "none"}, "notes_on_the_results": {"notes": ["The plasma frequency is 3.53 eV along a, 3.28 along b and 3.13 along c, with a root mean square of 3.32. On their own k-mesh, these sums have 1.49 states per eV and atom at the Fermi level.", "The resistivity times λ is 11.4 × 10⁻¹⁶ Ω m² along a, 12.9 along b and 15.1 along c, with a harmonic mean of 12.9.", "The remaining notes are on the crystal's structure and ground state.", "Another structure of this formula, one from Alexandria in space group Pmm2, lies 54 meV per atom below the crystal."]}, "run_times": {"this_property": ["r²SCAN single point with band energies (8 atoms, 216 k-points, bands at 72 k-points): 20 s on 4 vCPUs (Intel Xeon).", "r²SCAN single point with band energies, 6 runs (8 atoms, 216 k-points): from 10 s (bands at 173 k-points) to 30 s (bands at 1,171 k-points) on 16 vCPUs, summing to 2.1 min.", "BoltzTraP2, band interpolation and Boltzmann transport, 4 runs (8 atoms): from 4 s (14 bands, 72 irreducible k-points) to 11 s (14 bands, 1,171 irreducible k-points) on 4 vCPUs (Intel Xeon), summing to 23 s.", "Together these used 37 vCPU-minutes."]}}